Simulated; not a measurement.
{"formula": "C5H6AgClN4O6", "space_group": "P-1", "property": "relaxed structure and formation energy", "method": {"name": "r²SCAN+rVV10", "program": "dft", "known_error": "On molecular and organic crystals with hydrogen in our tests, none with a Hubbard U, it put 14 formation energies 0.1 eV per atom below their measured enthalpies, and made volumes 5% too small, on average. Its competing phases and elements may have used any of our builds. Put on one zero, their energies agreed within 0.13 meV per atom in nine of ten, but about one magnetic run in fifty ended in another state."}, "notes": ["DFT took every step of the relaxation. No distortion of lower symmetry was looked for, except any that an order of spins or orbitals brings, so the crystal may be unstable against one.", "The hull is built from a list of measured and predicted phases of these elements, in the same method. Most of those were relaxed by a learned potential and then loosely by DFT, which in a few left the potential's cell as it was.", "In our tests the cohesive energies of 22 transition metals missed by 0.4 eV per atom on average, and a compound carries its elements' errors in proportion.", "The formation energy leaves out zero-point energy, which matters with so much hydrogen.", "The cohesive energy is relative to free atoms, and not to free molecules.", "An organic compound can lie far above the hull and still keep, since its bonds change only over high barriers.", "The groups are judged by their atoms' distances, and leave out bonds to metals.", "A label such as C1 counts that element's sites, in the structure's order.", "The formation energy is relative to fcc Ag, graphite, O₂ molecules, N₂ molecules, H₂ molecules and Cl₂ molecules.", "Our list of phases has no other structure of this formula, so none was compared.", "r²SCAN+rVV10 puts Cu's and Ag's filled d levels too high, so such a compound's gap is typically 0.6 to 1.1 eV too narrow, and can close."], "caution": "Some of these results are doubtful; see the notes after them.", "structure": {"cell": {"a": 5.426, "b": 8.647, "c": 11.098, "alpha": 73.46, "beta": 82.61, "gamma": 73.62}, "sites": [["Ag", "2i", 0.2051, 0.0423, 0.407], ["C", "2i", 0.0355, 0.2362, 0.6076], ["C", "2i", 0.071, 0.5934, 0.249], ["C", "2i", 0.2567, 0.6731, 0.1954], ["C", "2i", 0.2868, 0.8028, 0.2426], ["C", "2i", 0.3372, 0.3324, 0.5], ["O", "2i", 0.159, 0.9118, 0.8906], ["O", "2i", 0.0845, 0.7123, 0.801], ["O", "2i", 0.2536, 0.2189, 0.9725], ["O", "2i", 0.3674, 0.8761, 0.6944], ["O", "2i", 0.5107, 0.3329, 0.1169], ["O", "2i", 0.4528, 0.8894, 0.1942], ["N", "2i", 0.0754, 0.3578, 0.6532], ["N", "2i", 0.144, 0.8446, 0.3419], ["N", "2i", 0.2011, 0.219, 0.5095], ["N", "2i", 0.269, 0.4209, 0.5837], ["H", "2i", 0.0294, 0.4948, 0.2198], ["H", "2i", 0.1274, 0.1582, 0.0151], ["H", "2i", 0.3229, 0.2484, 0.0371], ["H", "2i", 0.3776, 0.638, 0.1172], ["H", "2i", 0.4337, 0.1495, 0.8795], ["H", "2i", 0.4906, 0.3504, 0.4295], ["Cl", "2i", 0.2752, 0.7919, 0.817]], "relaxed_in": "r²SCAN+rVV10", "before_relaxation": {"source": "a measured one from the Crystallography Open Database", "space_group": "P-1", "cell": {"a": 5.642, "b": 8.664, "c": 11.136, "alpha": 74.07, "beta": 81.49, "gamma": 76.53}, "sites": [["Ag", "2i", 0.2143, 0.0424, 0.4048], ["C", "2i", 0.0338, 0.2402, 0.6055], ["C", "2i", 0.0679, 0.5885, 0.2531], ["C", "2i", 0.2529, 0.6655, 0.2012], ["C", "2i", 0.2905, 0.7932, 0.2494], ["C", "2i", 0.3372, 0.3329, 0.5008], ["O", "2i", 0.1793, 0.8911, 0.8842], ["O", "2i", 0.185, 0.649, 0.8444], ["O", "2i", 0.264, 0.2102, 0.9768], ["O", "2i", 0.282, 0.8446, 0.6909], ["O", "2i", 0.4569, 0.2743, 0.1753], ["O", "2i", 0.4645, 0.8748, 0.204], ["N", "2i", 0.0748, 0.3617, 0.6499], ["N", "2i", 0.1498, 0.8386, 0.3456], ["N", "2i", 0.1987, 0.2194, 0.5092], ["N", "2i", 0.2721, 0.4228, 0.581], ["H", "2i", 0.039, 0.5046, 0.2236], ["H", "2i", 0.131, 0.175, 0.007], ["H", "2i", 0.321, 0.229, 0.037], ["H", "2i", 0.3558, 0.6355, 0.1345], ["H", "2i", 0.461, 0.154, 0.863], ["H", "2i", 0.4702, 0.345, 0.4413], ["Cl", "2i", 0.2926, 0.7742, 0.814]]}}, "values": {"formation_energy_eV_per_atom": -0.257, "energy_above_hull_meV_per_atom": 538, "cohesive_energy_eV_per_atom": 4.31, "band_gap_eV": 2.8, "gap_is_direct": false, "least_direct_gap_eV": 2.89, "density_g_per_cm3": 2.51, "volume_Å3_per_atom": 10.4, "magnetic_order": "none", "covalent_groups_of_non_metals_per_formula_unit": {"C5H4N4O": 1, "ClO4": 1, "H2O": 1}, "dimensions_of_bonding": 0, "is_polar": false, "nearest_neighbours_Å": {"O–H": 0.97, "C–H": 1.08, "C–O": 1.3, "C–N": 1.32, "O–Cl": 1.45, "Ag–N": 2.14}, "neighbours": {"Ag": "2 N at 2.14 and 2.15 Å (166° apart), 3 O (1 at 2.64, 1 at 2.93 and 1 at 3.01 Å) and 1 Ag at 2.94 Å [2 more O at 3.23 to 3.26 Å]", "C1": "3 N (2 at 1.33 and 1 at 1.37 Å)", "C2": "1 H at 1.08 Å, 1 N at 1.36 Å and 1 C at 1.36 Å (N–C–C 117°)", "C3": "1 H at 1.08 Å and 2 C at 1.36 and 1.42 Å (C–C–C 119°)", "C4": "1 O at 1.30 Å, 1 N at 1.34 Å and 1 C at 1.42 Å", "C5": "1 H at 1.08 Å and 2 N at 1.32 and 1.36 Å (N–C–N 115°)", "O1 and O5": "1 Cl at 1.45 to 1.46 Å", "O2 and O4": "1 Cl at 1.45 Å and 1 Ag at 2.64 to 2.93 Å (Cl–O–Ag 103 to 137°)", "O3": "2 H at 0.97 Å (107° apart)", "O6": "1 H at 1.04 Å and 1 C at 1.30 Å", "N1": "2 C at 1.36 and 1.37 Å and 1 N at 1.37 Å", "N2 and N3": "2 C at 1.33 to 1.36 Å (104 to 117° apart) and 1 Ag at 2.14 to 2.15 Å", "N4": "1 C at 1.32 Å and 1 N at 1.37 Å (C–N–N 102°)", "H1, H4 and H6": "1 C at 1.08 Å", "H2 and H3": "1 O at 0.97 Å, facing 1 O at 1.84 to 1.91 Å (O–H···O 162 to 166°)", "H5": "1 O at 1.04 Å, facing 1 O at 1.46 Å (O–H···O 173°)", "Cl": "4 O (3 at 1.45 and 1 at 1.46 Å)"}, "shortest_distances_of_other_pairs_Å": {"Ag–C": 3.04}, "lowest_mixture_of_other_formulas": [{"formula": "C3H3O3N3", "space_group": "C2/c", "share_of_atoms": 0.58, "formation_energy_eV_per_atom": -0.711, "structure_is_from": "the Materials Project"}, {"formula": "CO2", "space_group": "Pa-3", "share_of_atoms": 0.174, "formation_energy_eV_per_atom": -1.384, "structure_is_from": "the Materials Project"}, {"formula": "NH4Cl", "space_group": "P-43m", "share_of_atoms": 0.174, "formation_energy_eV_per_atom": -0.706, "structure_is_from": "the Materials Project"}, {"formula": "AgCl", "space_group": "Fm-3m", "share_of_atoms": 0.029, "formation_energy_eV_per_atom": -0.673, "structure_is_from": "the Materials Project"}, {"formula": "Ag", "share_of_atoms": 0.029}, {"formula": "C", "share_of_atoms": 0.015}], "energy_above_that_mixture_meV_per_atom": 538}, "measured": ["Measured at 295 K: a = 5.642 Å, b = 8.664 Å, c = 11.136 Å, α = 74.07°, β = 81.49° and γ = 76.53° (Dalton Transactions, 2001; COD 1101059). The relaxed volume is 5.7% smaller. In the measured cell, the relaxed fractional coordinates put the farthest atom 0.80 Å from its measured place. One Cl atom's 4 nearest O in the measured crystal lie at a mean of 1.37 Å, and in the relaxed one the same atoms lie at a mean of 1.45 Å. Either the calculation or the measurement may be at fault, since published coordinates are often much less sure than the cell.", "Measured: volume 11.02 Å³/atom (295 K, diffraction)."], "notes_on_the_results": {"notes": ["The crystal's relaxation moved far from the starting structure.", "Its volume ends 6% smaller than in the measured structure from which it began. The calculation leaves out thermal and zero-point expansion.", "Through its 3 O and 2 N, Ag shares corners with 2 Cl. Through its 4 O, Cl shares corners with 2 Ag. That count leaves out C.", "The strongest bonds, judged by their lengths, form separate Ag₂C₁₀O₁₀N₈H₈Cl₂ and H₂O groups, and the shortest contact between those is O–H at 1.46 Å. Between atoms other than H it is O–O at 2.50 Å.", "Started from a learned potential's guess instead, DFT ends with 14 of the 46 atoms over 0.15 Å from the places that are given, by up to 1.50 Å for O, in a cell that is strained by up to 7%. That is 14 meV higher for all 46 atoms together, though on another k-mesh.", "No moments survive from a start with parallel spins.", "The band gap is indirect, from Γ to the zone-boundary point k = (0.5, 0.5, 0.5). The least direct gap lies at a point near k = (0.29, 0.34, 0.36). Here k is in the reciprocal axes of the conventional cell."]}, "run_times": {"relaxation_and_ground_state": ["The learned potential PET-MAD, first guess at the structure, which DFT may not use (46 atoms): 35 s on 4 vCPUs (AMD EPYC).", "r²SCAN+rVV10 single point, 2 runs (46 atoms, 24 k-points, spin-polarised): 10 to 14 s each on 16 vCPUs (AMD EPYC).", "r²SCAN+rVV10 relaxation, 7 runs (46 atoms): from 8 s (24 k-points, 2 steps) to 47 s (24 k-points, 15 steps) on 16 vCPUs, summing to 3.0 min.", "r²SCAN+rVV10 single point with band energies, 2 runs (46 atoms, 24 k-points): 14 s (bands at 45 k-points) and 39 s (bands at 110 k-points) on 16 vCPUs.", "Together these used 71 vCPU-minutes."]}}